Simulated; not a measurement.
{"formula": "BiAs", "space_group": "Fm-3m", "property": "band gap", "method": {"name": "HSE06, without phonons or spin–orbit coupling, but for the values that name the coupling", "program": "dft", "known_error": "In our tests HSE06 closed several narrow gaps, of up to 0.3 eV, and an optical one of 0.75 eV. A zero can also be false where the real crystal has a lower symmetry."}, "notes": ["The change that spin–orbit coupling makes to the gap is from HSE06 made self-consistent with it.", "A gap that the coupling opens usually lies between inverted bands.", "The remaining notes are on the crystal's structure and ground state.", "The ground state's two gaps alone don't show whether spin–orbit coupling has inverted the bands."], "caution": "The crystal's structure or ground state is in some doubt; see the notes after the results.", "values": {"band_gap_eV": 0.0, "band_gap_with_spin_orbit_eV": 0.12}, "structure": {"cell": {"a": 5.962}, "sites": [["Bi", "4a", 0, 0, 0], ["As", "4b", 0.5, 0.5, 0.5]], "relaxed_in": "r²SCAN+rVV10", "starting_structure": "a calculated one from the Alexandria database"}, "ground_state": {"method": "r²SCAN+rVV10", "program": "dft", "energy_above_hull_meV_per_atom": 51, "band_gap_eV": 0.0, "band_gap_with_spin_orbit_eV": 0.1, "magnetic_order": "none"}, "notes_on_the_results": {"notes": ["The bands touch, cross or nearly do, so any gap is under 0.05 eV.", "The band edges aren't followed once the gap has closed, so how far the bands overlap or have crossed is unknown.", "The remaining notes are on the crystal's structure and ground state.", "The crystal lies 51 meV per atom above another structure of this formula, one built by analogy with a form of SbAs, in space group R3m.", "The ground state's bands, in r²SCAN+rVV10, touch or overlap only slightly, and that functional can close a real gap."]}, "run_times": {"this_property": ["HSE06 single point with band energies (2 atoms, 7×7×7 k-mesh, bands at 10 k-points): 14 s on 16 vCPUs (Intel Xeon).", "HSE06+SOC single point with band energies, 4 runs (2 atoms, 7×7×7 k-mesh): from 53 s (bands at 10 k-points) to 72 s (bands at 11 k-points) on 16 vCPUs, summing to 4.1 min.", "Together these used 69 vCPU-minutes."]}}